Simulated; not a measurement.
{"formula": "C9H13NOS2", "space_group": "P2_1/m", "property": "Bader charges", "method": {"name": "r²SCAN+rVV10, with Bader's analysis of the density", "program": "our DFT code", "known_error": "In our tests on over 100 crystals, our DFT code's and VASP's mean charges of an element differed by 0.01 e in the median, and by about 0.3 e at most, in perchlorates, where our DFT code's match a calculation with all the electrons."}, "notes": ["Sites are numbered by element in the order of the structure's list, and are given only where an element's atoms differ by 0.05 e or more.", "A Bader charge is not an oxidation state: in a salt it's usually smaller, and in an alloy it also counts how the atoms share the space.", "Our own script averages the atoms' charges, and gives any maximum of the density on a bond between two like atoms of a non-metal or metalloid to those atoms.", "The remaining notes are on the crystal's structure and ground state.", "In a crystal of molecules, the gap in r²SCAN+rVV10 was typically 35 to 45% narrower than by G₀W₀ in our tests."], "values": {"mean_charges_e": {"C": 0.19, "H": 0.03, "O": -1.2, "N": -1.26, "S": 0.17}, "charges_of_unlike_sites_e": {"C1": 1.51, "C2": -0.17, "C3": 0.02, "C4": 0.32, "C5": -0.02, "C6": 0.02, "C7": 0.02, "H1": 0.01, "H2": 0.05, "H3": -0.02, "H4": 0.03, "H5": -0.01, "H6": 0.12, "H7": 0.03, "H8": 0.01, "S1": 0.15, "S2": 0.2}, "mean_basin_volumes_Å3": {"C": 8.0, "H": 6.4, "O": 17.6, "N": 10.7, "S": 28.4}}, "structure": {"cell": {"a": 7.223, "b": 6.88, "c": 10.226, "beta": 108.2}, "sites": [["C", "2e", 0.0943, 0.25, 0.1901], ["C", "2e", 0.184, 0.25, 0.0754], ["C", "2e", 0.709, 0.25, 0.5038], ["C", "2e", 0.772, 0.25, 0.2354], ["C", "2e", 0.8089, 0.25, 0.0006], ["C", "4f", 0.1945, 0.5655, 0.6773], ["C", "4f", 0.3253, 0.5674, 0.5854], ["H", "2e", 0.6141, 0.25, 0.5687], ["H", "2e", 0.6217, 0.25, 0.1668], ["H", "2e", 0.8597, 0.25, 0.5735], ["H", "4f", 0.0416, 0.5577, 0.6143], ["H", "4f", 0.2255, 0.0617, 0.745], ["H", "4f", 0.2756, 0.1213, 0.0838], ["H", "4f", 0.2988, 0.0632, 0.5215], ["H", "4f", 0.4785, 0.5628, 0.6494], ["O", "2e", 0.1881, 0.25, 0.3107], ["N", "2e", 0.8906, 0.25, 0.1406], ["S", "2e", 0.575, 0.25, 0.9117], ["S", "2e", 0.9848, 0.25, 0.9166]], "relaxed_in": "r²SCAN+rVV10", "starting_structure": "a measured one from the Crystallography Open Database"}, "ground_state": {"method": "r²SCAN+rVV10", "program": "our DFT code", "energy_above_hull_meV_per_atom": 122, "magnetic_order": "none"}, "notes_on_the_results": {"notes": ["The remaining notes are on the crystal's structure and ground state.", "Its volume ends 7% smaller than in the measured structure from which it began. The calculation leaves out thermal and zero-point expansion."]}, "run_times": {"this_property": ["Our DFT code, r²SCAN+rVV10 single point with Bader charges (52 atoms, 80 k-points): 26 s on 16 vCPUs (AMD EPYC)."]}}